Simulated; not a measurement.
{"formula": "Ti4SnS8", "space_group": "R-3m", "property": "Bader charges", "method": {"name": "r²SCAN, with Bader's analysis of the density", "program": "our DFT code", "known_error": "In our tests on over 100 crystals, our DFT code's and VASP's mean charges of an element differed by 0.01 e in the median, and by about 0.3 e at most, in perchlorates, where our DFT code's match a calculation with all the electrons."}, "notes": ["Sites are numbered by element in the order of the structure's list, and are given only where an element's atoms differ by 0.05 e or more.", "A Bader charge is not an oxidation state: in a salt it's usually smaller, and in an alloy it also counts how the atoms share the space.", "Our own script averages the atoms' charges, and gives any maximum of the density on a bond between two like atoms of a non-metal or metalloid to those atoms.", "Electrons between the atoms, as in an electride, count as an atom's unless the density has a maximum there.", "The values leave out spin–orbit coupling.", "The remaining notes are on the crystal's structure and ground state.", "Without a U, r²SCAN can turn an insulating sulfide or selenide with moments into a metal, as r²SCAN did GaV₄S₈ in our tests, though most such metals had no gap in HSE06 either."], "caution": "The crystal's structure or ground state is in some doubt; see the notes after the results.", "structure": {"cell": {"a": 6.872, "c": 20.342}, "sites": [["Ti", "3a", 0, 0, 0], ["Ti", "9e", 0.5, 0, 0], ["Sn", "3b", 0, 0, 0.5], ["S", "6c", 0, 0, 0.2645], ["S", "18h", 0.1664, 0.8336, 0.0709]], "relaxed_in": "r²SCAN", "starting_structure": "a calculated one from the Alexandria database"}, "values": {"mean_charges_e": {"Ti": 1.79, "Sn": 1.32, "S": -1.06}, "charges_of_unlike_sites_e": {"Ti1": 1.75, "Ti2": 1.8, "S1": -1.01, "S2": -1.08}, "mean_basin_volumes_Å3": {"Ti": 9.0, "Sn": 21.2, "S": 27.2}}, "ground_state": {"method": "r²SCAN", "program": "our DFT code", "energy_above_hull_meV_per_atom": 15, "magnetic_order": "ferromagnetic", "kind_of_order_is_decided_in_this_method": false}, "notes_on_the_results": {"notes": ["The remaining notes are on the crystal's structure and ground state.", "The magnetic order is undecided, since the lowest states are too close to rank with confidence. DFT often gives a metal weak moments that the real one lacks, so this one's may not be real."]}, "run_times": {"this_property": ["Our DFT code, r²SCAN single point with Bader charges (13 atoms, 8×8×8 k-mesh, spin-polarised): 34 s on 16 vCPUs (AMD EPYC)."]}}